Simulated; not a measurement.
{"formula": "Ni4PdPt3", "space_group": "P4mm", "property": "relaxed structure and formation energy", "method": {"name": "r²SCAN", "program": "dft", "known_error": "On magnetic metals in our tests, it missed measured formation enthalpies by 0.08 eV per atom and volumes by 2% on average. Its competing phases and elements may have used any of our builds. Put on one zero, their energies agreed within 0.13 meV per atom in nine of ten, but about one magnetic run in fifty ended in another state."}, "notes": ["A learned potential took the relaxation's first steps, and DFT finished it. No distortion of lower symmetry was looked for, except any that an order of spins or orbitals brings, so the crystal may be unstable against one.", "The values with spin–orbit coupling rest on a further run, with no atom moved and the spins started along c. All the others leave it out.", "The hull is built from a list of measured and predicted phases of these elements, in the same method. Most of those were relaxed by a learned potential and then loosely by DFT, which in a few left the potential's cell as it was.", "In our tests the cohesive energies of 22 transition metals missed by 0.4 eV per atom on average, and a compound carries its elements' errors in proportion.", "The states at the Fermi level are averaged over about 0.1 eV.", "A label such as Ni1 counts that element's sites, in the structure's order.", "The formation energy is relative to ferromagnetic fcc Ni, fcc Pd (ferromagnetic in r²SCAN, unlike the real metal; the moments lower that metal by about 10 meV per Pd atom) and fcc Pt.", "Our list of phases has no other structure of this formula, so none was compared.", "r²SCAN can give a metal moments that are too large, or that the real one lacks, and can choose the wrong order."], "values": {"formation_energy_eV_per_atom": -0.083, "energy_above_hull_meV_per_atom": 24, "cohesive_energy_eV_per_atom": 5.05, "band_gap_eV": 0.0, "states_at_fermi_level_per_eV_per_atom": 0.92, "unenhanced_sommerfeld_coefficient_mJ_per_K2_per_mol_of_atoms": 2.17, "density_g_per_cm3": 14.75, "volume_Å3_per_atom": 13.04, "magnetic_order": "ferromagnetic", "kind_of_order_is_decided_in_this_method": true, "net_moment_μB_per_formula_unit": 4.75, "formation_energy_with_spin_orbit_eV_per_atom": -0.076, "band_gap_with_spin_orbit_eV": 0.0, "states_at_fermi_level_with_spin_orbit_per_eV_per_atom": 0.94, "dimensions_of_bonding": 3, "is_polar": true, "nearest_neighbours_Å": {"Ni–Ni": 2.41, "Ni–Pd": 2.6, "Ni–Pt": 2.6}, "neighbours": {"Ni1 and Ni2": "8 Pt at 2.60 to 2.62 Å and 4 Ni at 2.71 Å [cuboctahedron]", "Ni3": "8 Ni (4 at 2.41 and 4 at 2.71 Å) and 4 Pt at 2.63 Å [cuboctahedron]", "Ni4": "8 Ni (4 at 2.41 and 4 at 2.71 Å) and 4 Pd at 2.60 Å [cuboctahedron]", "Pd": "4 Ni at 2.60 Å, 4 Pd at 2.71 Å and 4 Pt at 2.83 Å", "Pt1 and Pt2": "8 Ni at 2.62 to 2.63 Å and 4 Pt at 2.71 Å [cuboctahedron]", "Pt3": "4 Ni at 2.60 Å, 4 Pt at 2.71 Å and 4 Pd at 2.83 Å [cuboctahedron]"}, "lowest_mixture_of_other_formulas": [{"formula": "NiPt", "space_group": "P4/mmm", "share_of_atoms": 0.667, "formation_energy_eV_per_atom": -0.132, "structure_is_from": "the Materials Project"}, {"formula": "NiPd3", "space_group": "P4/mmm", "share_of_atoms": 0.167, "formation_energy_eV_per_atom": -0.023, "structure_is_by_analogy": true}, {"formula": "Ni3Pt", "space_group": "Pm-3m", "share_of_atoms": 0.167, "formation_energy_eV_per_atom": -0.09, "structure_is_from": "the Materials Project"}], "energy_above_that_mixture_meV_per_atom": 24}, "structure": {"cell": {"a": 2.707, "c": 14.228}, "sites": [["Ni", "1a", 0, 0, 0], ["Ni", "1a", 0, 0, 0.2519], ["Ni", "1a", 0, 0, 0.5039], ["Ni", "1b", 0.5, 0.5, 0.6069], ["Pd", "1a", 0, 0, 0.7307], ["Pt", "1b", 0.5, 0.5, 0.1259], ["Pt", "1b", 0.5, 0.5, 0.3775], ["Pt", "1b", 0.5, 0.5, 0.8767]], "relaxed_in": "r²SCAN", "before_relaxation": {"source": "a calculated one, made by putting other elements into a structure from the Materials Project or the Crystallography Open Database and relaxing it with the learned potential PET-OMat", "space_group": "P4mm", "cell": {"a": 2.712, "c": 14.416}, "sites": [["Ni", "1a", 0, 0, 0], ["Ni", "1a", 0, 0, 0.2511], ["Ni", "1a", 0, 0, 0.5025], ["Ni", "1b", 0.5, 0.5, 0.6076], ["Pd", "1a", 0, 0, 0.7315], ["Pt", "1b", 0.5, 0.5, 0.1255], ["Pt", "1b", 0.5, 0.5, 0.3768], ["Pt", "1b", 0.5, 0.5, 0.8757]]}}, "run_times": {"relaxation_and_ground_state": ["r²SCAN single point, 4 runs (spin-polarised): from 13 s (8 atoms, 98 k-points) to 6.6 min (16 atoms, 200 k-points, light settings) on 4 vCPUs, summing to 8.5 min.", "r²SCAN single point, 6 runs (16 atoms, 200 k-points, spin-polarised, light settings): 35 s to 2.2 min each on 16 vCPUs, summing to 7.0 min.", "r²SCAN relaxation, 2 runs (8 atoms, spin-polarised): 59 s (900 k-points, 5 steps) and 88 s (392 k-points, 6 steps) on 4 vCPUs.", "r²SCAN relaxation (16 atoms, 450 k-points, spin-polarised, 5 steps): 64 s on 16 vCPUs (AMD EPYC).", "r²SCAN single point, 32 runs (light settings): from 20 s (8 atoms, 400 k-points) to 90 s (16 atoms, 200 k-points, spin-polarised) on 4 vCPUs (AMD EPYC), summing to 26 min.", "r²SCAN single point (16 atoms, 450 k-points, spin-polarised): 27 s on 16 vCPUs (AMD EPYC).", "r²SCAN single point, 3 runs (16 atoms, 200 k-points, spin-polarised, light settings): 4.4 to 14 min each on 16 vCPUs, summing to 26 min.", "r²SCAN single point (16 atoms, 200 k-points, spin-polarised, light settings): 16 min on 4 vCPUs (Intel Xeon 6975P-C).", "r²SCAN single point with band energies (8 atoms, 900 k-points, bands at 213 k-points, spin-polarised): 69 s on 4 vCPUs (AMD EPYC 9R45).", "r²SCAN single point with density of states (8 atoms, 162 k-points, 1,296-point k-mesh for the density of states, spin-polarised): 51 s on 4 vCPUs (Intel Xeon 6975P-C).", "r²SCAN+SOC single point with density of states (8 atoms, 162 k-points, 1,296-point k-mesh for the density of states): 7.3 min on 4 vCPUs (Intel Xeon 6975P-C).", "Together these used 13 vCPU-hours."]}}